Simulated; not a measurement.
{"formula": "BiCoPtO6", "space_group": "P-31c", "property": "plasma frequency and Fermi velocity", "method": {"name": "r²SCAN+U (U = 2.3 eV on Co)", "program": "The DFT code and BoltzTraP2 26.3.1", "known_error": "In our tests on 28 metals, its plasma frequencies missed the measured ones by 13% in the median and were mostly too high, most of all in the magnets Fe and FeSn, at 1.7 and 2.6 times the measured."}, "notes": ["BoltzTraP2 interpolated the bands from 330 irreducible k-points. The sums over the Fermi surface are at 300 K, without spin–orbit coupling. The plasma frequency is Drude's, unscreened. All electrons are taken to have one mean free path λ, which isn't calculated. Correlations that make electrons heavier are left out."], "caution": "The crystal's structure or ground state is in some doubt; see the notes after the results.", "values": {"plasma_frequency_eV": 1.42, "rms_fermi_velocity_1e5_m_per_s": 1.58, "resistivity_times_mean_free_path_1e-16_ohm_m2": 53.3, "lowest_plasma_frequency_eV": 1.3, "highest_plasma_frequency_eV": 1.63, "resistivity_times_mean_free_path_along_best_axis_1e-16_ohm_m2": 39.9, "resistivity_times_mean_free_path_along_worst_axis_1e-16_ohm_m2": 64.0}, "structure": {"cell": {"a": 5.059, "c": 9.163}, "sites": [["Bi", "2b", 0, 0, 0], ["Co", "2c", "1/3", "2/3", 0.25], ["Pt", "2d", "2/3", "1/3", 0.25], ["O", "12i", 0.0124, 0.3697, 0.1344]], "relaxed_in": "r²SCAN+U (U = 2.3 eV on Co)", "starting_structure": "a calculated one from the Alexandria database"}, "ground_state": {"method": "r²SCAN+U", "program": "dft", "energy_above_hull_meV_per_atom": 70, "magnetic_order": "none"}, "notes_on_the_results": {"notes": ["The plasma frequency is 1.30 eV in the ab plane and 1.63 along c, with a root mean square of 1.42. On their own k-mesh, these sums have 0.35 states per eV and atom at the Fermi level.", "The resistivity times λ is 64.0 × 10⁻¹⁶ Ω m² in the ab plane and 39.9 along c, with a harmonic mean of 53.3.", "The remaining notes are on the crystal's structure and ground state.", "The crystal comes out as a metal with its U, which suits insulators: a U favours moments, and an order of charges or orbitals that would open a gap can be missed.", "Spin–orbit coupling takes the ground state's density of states at the Fermi level from 0.31 to 0.22 per eV per atom."]}, "run_times": {"this_property": ["r²SCAN+U single point with band energies, 5 runs (18 atoms, 600 k-points): from 12 s (bands at 50 k-points) to 38 s (bands at 126 k-points) on 16 vCPUs, summing to 2.1 min.", "BoltzTraP2, band interpolation and Boltzmann transport, 3 runs (18 atoms): from 4 s (5 bands, 50 irreducible k-points) to 4 s (6 bands, 330 irreducible k-points) on 4 vCPUs (AMD EPYC), summing to 12 s.", "Together these used 34 vCPU-minutes."]}}